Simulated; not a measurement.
{"film": "Ti5Si3", "face": "Ti₅Si₃(0001)", "precursor": "Ti(CH3CH(CH3)O)4", "co_reactants": ["SiH3N(CH3)2"], "about": "A calculated cycle of thermal atomic layer deposition (ALD), in growth on one face of the film itself, so it says nothing of nucleation on another material. Its values are calculated, and use a measurement only where they say so. The precursor and the process may never have been tried, and volatility wasn't calculated. * marks an adsorbed species, (g) a gas and (s) a solid. Formulas show which atoms are joined, and no multiple bonds.", "caveat": "In rev-vdW-DF2's tests of this slab with Cl, CO and an adatom, a finer k-mesh than the energies' moved an energy of adsorption by up to 0.005 eV (0.2%), and more held layers by 0.08 eV (3.8%), where the percentages are of those energies' mean size. The moments lie in the slab's held underside, and the calculated crystal has none. They vary by a few μB a cell with the method and the k-mesh, at little cost in energy. r²SCAN+rVV10 would make the clean slab a stronger magnet, and 10 meV an atom lower than without spin, but that state isn't used.", "series": ["Thermal ALD on Ti₅Si₃(0001) with SiH3N(CH3)2, in which the metal's precursor changes", "Thermal ALD on Ti₅Si₃(0001) from Ti(CH3CH(CH3)O)4, in which the co-reactant changes", "Thermal ALD from Ti(CH3CH(CH3)O)4 and SiH3N(CH3)2, in which the film or its face changes"], "conditions": "Ti(CH3CH(CH3)O)4 at 10 Pa for 2 s, then SiH3N(CH3)2 at 100 Pa for 10 s, each followed by 5 s in vacuum.", "method": {"slab": "The slab was cut from the crystal at rev-vdW-DF2's lattice (a = 7.444, c = 5.105 Å), and is 7.7 Å thick, with its lowest 53% of atoms held and Si and Ti outermost. In rev-vdW-DF2 it had the lowest surface energy of 13 endings of 3 low-index faces that aren't polar, each in its smallest cell, at chemical potentials midway between those of the film's equilibria with its two neighbouring solids. It's a magnet in rev-vdW-DF2, with up to 0.3 μB on an atom, and the learned potentials that proposed its structures take no spin.", "dft": "Plane-wave PAW DFT in our DFT code. Each adsorbed fragment and each step was calculated alone on a slab about 11 to 14 Å wide. Learned potentials proposed poses and paths, and rev-vdW-DF2 gave the structures and the adsorbates' harmonic vibrations. r²SCAN+rVV10, optB88-vdW and RPBE are single points on those. optB88-vdW is close kin to rev-vdW-DF2, so their agreement shows little. RPBE has no dispersion, and can leave a molecule unbound on those structures, which acts as a false barrier to its landing, so its kinetics means little for bulky precursors. r²SCAN+rVV10 would make this slab a magnet, so for states with a moment it ran without spin, and rev-vdW-DF2's change with spin was added. ", "network": "The steps were listed by rule: the loss of each ligand, the scissions of small fragments, chosen transfers of H and of ligands, and the ways to volatile products. A step outside that list may be faster. A metal complex or silane that any of our cycles doses is taken only in the pose in which it lands, even where a step makes it on the face. Some have a form that is lower by 0.2 to about 2 eV, so such a step can be far too slow. A larger ligand breaks down only by the one or two routes that a rough search with the learned potential PET-MAD found easiest, and takes H in one order. That choice matters: for one Ru precursor, adding other cycles' carbon fragments cut the growth 7 to 600 times, and the precursor's own deposition thousands of times.", "rates": "Harmonic transition-state theory, on the adsorbates' own modes less a saddle's lowest, with those under 50 cm⁻¹ raised to that, and ideal gases with their full entropy. There's no tunnelling, and equivalent paths count once. Diffusion and a molecule's landing in its adsorbed state are assumed to have no barrier. An atom joins or leaves a solid, with no barrier, as a bare adatom. On a flat face a lone one usually lies well above the solid, so the last ligand may leave more easily at a real step or island. A metal atom can also do so with one of the face's O, as at a kink, and in a further run with one halogen. Either can give etching, which may or may not be real. Where DFT's layers of a compound film's own elements, or of Al or Zn, gather into islands, atoms also pass straight between those and the solids, which can speed etching as well as growth, though a step's values are a lone adatom's. Other atoms first have to leave theirs.", "simulation": "Our own mean-field rate equations, with 15 sites a nm² and nothing fitted to measurements, ran from the clean face for up to 100 cycles. Residues can go on building up for thousands, so even a growth that isn't marked as still changing may later fall, or stop. By-products never return, one with a metal, Si or B but no C or H leaves no faster than its vapour pressure in that functional allows (where it isn't also a reactant, and the calculated solids and 100 Pa of O2 can make it up; RPBE's is often many powers of ten above the others', and can give false etching), and the face keeps its structure. In a cycle, residues stay on top and block the face, and a solid that their chemical potentials favour is only noted. The precursor was also run by itself, on the steps that all its cycles on this face share, and once more with its metal's carbides, nitrides, oxides and phosphides free to grow and one atomic layer of the film within reach. Any carbon of its own can also become graphite, with no barrier, in a third such run, and in no other. In those three its own O, and its N except on a nitride, are crowded as its other fragments are. No other solid has a surface of its own, so the model can miss the growth of an oxide that ends a real window. The cycles ended sooner only where they repeated exactly, or were very slow to integrate. Any others are marked as still changing if their deposit varied by over 5% plus 0.005 atoms a nm² in the last 30, unless they swing. A swing's mean can depend on the time steps. The metal and each calculated compound of the film's two elements can grow, with no barrier to nucleation or to mixing, though a bare metal atom reaches a compound only through its pure solid, and one atomic layer of the earlier film can react in each cycle, or in the whole of a reactant's run by itself. Many windows rest on that depth. Si or B that nothing takes up stays adsorbed, so its dose limits itself by assumption. Bare foreign adatoms that are under 1e-20 a site name no solid, unless the face also holds islands of them, or bare carbon chains.", "crowding": "A fragment's binding weakens as in DFT's layers of it, or of one with the same two or more atoms other than H, and steeply beyond the densest, which a small cell can make too sharp for a large ligand. Any other, and NH3, is raised by the layer's spreading pressure times its van der Waals footprint, and if it's volatile by at most its binding. Any attraction in DFT's layers is left out, unless single atoms gather into islands. A gas with a calculated vapour pressure counts as volatile above 1e-4 Pa, a sharp switch that can itself start or stop the growth. Only this cycle's own layers lend their curves, so another cycle on this face may crowd the same fragment differently. A molecule that may lie on top of the layer takes almost no room, so one that evaporates slowly can pile up past a layer. A metal complex's saddle is raised as its reactants are, and any other by the mean of its two sides. There are no hydrogen bonds between unlike species, so NH3 and H2O are hindered too much. In 5678 of our rev-vdW-DF2 calculations of a fragment or a saddle in a layer of another, made after this rule was chosen, the mean rise was 0.52 eV, and 0.80 eV by this rule, whose mean error was 0.50 eV (77% of the rises' mean size). 40% of those layers were of O, CO, Cl or F, and 75% on pure metals. A full layer can jam, since a step's products need their whole size in it, which can give a false lack of growth. Growth can be very sensitive to those sizes: making one residue 7% smaller cut one cycle's a hundredfold, and giving fragments that differ only in H their own sizes, in place of one, moved some onsets by over 200 K, in several functionals alike. The model also assumes that H crowds only H, that bare metal atoms crowd only each other, that a co-reactant's own O, N, halogen, Si, B, Al or Zn species crowd only each other (but for O beside a halide or oxide precursor), and that all the rest crowd each other. In DFT's layers those groups do crowd each other. The assumption stands in for a real layer's defects and for reactions on top of it, so the groups' amounts can add up to more than a real face holds. One further run has a single group. Where a layer was calculated in two cells, and its lone fragment binds more strongly in the wider one than in the narrower, that gain is left out, as is any smaller repulsion."}, "checks_against_measurements": ["This model missed our pass mark against published processes (70% of each outcome right, and temperatures within 50 K, better than guessing their median and 75% in order). So did an earlier version, whose cases guided its changes. It ran at its own doses, on flat faces, and is fitted to no case, but wasn't built blind to any. Growth counted, self-limited or not, at any temperature that the paper tried, unless one foreign solid stayed favoured. The figures are rev-vdW-DF2's. Its new cases are too few for a pass. Of 6 processes that grew the metal, it grew it in 3, but all of those are just old cases with one more dose. In 6 that grew an oxide or a nitride, it grew no metal, but nothing else either. For 7 precursors, its temperatures of decomposition were a mean 219 K from the published ones (42% of the absolute temperature; +162 K with its sign), or 120 K (23%; +40 K) if their carbon can become graphite, against 85 K for guessing their median. Many of the published ones are only upper bounds, and one is disputed. On the old cases, which are no test of the changes, it grew the metal in 19 of the 24 that did (RPBE in 4, and rev-vdW-DF2 in 2 if every adsorbate crowds every other), and wrongly in 3 of the 11 that didn't. It was off by 78 K (16%; +58 K) in 18 lowest reported temperatures of growth, against 47 K for guessing, and by 267 K (50%; +255 K) in 8 of decomposition, or 126 K (24%; +37 K) with graphite, against 86 K. Temperatures outside 50 to 650 °C count as those ends, and without graphite 9 of the 15 precursors didn't decompose below 650 °C. Most of the processes that grew the metal burn the ligands of Ru, Rh or Ir, and none confirms the model's growth from a chloride, or of a silicide or an aluminide.", "The model also missed our pass mark on published processes for Co, Cu, Ni, Pt, W and four nitrides, with no silicide or aluminide among them. They were listed beforehand, but the model was then changed after runs on closely related cycles, and a few weren't calculated. In rev-vdW-DF2 it grew the metal in 13 of 15 that did (7 if every adsorbate crowds every other, and 4 in RPBE), though two of those were only a Cu precursor's own decomposition. The count stayed at 13 until more of nitrogen's steps were added, which made it 14, but that came after these results had been seen, so the gain is no test. It grew the metal in just 2 of 12 more that had been set aside as poorer tests. It grew a conducting nitride in 2 of 10 that did, and only from 450 °C. Of 28 that gave an oxide, another nitride or nothing, it wrongly grew the conductor in 11 (4 with that crowding), and nothing in 14. With O₂ or O₃ as the only co-reactant, all 12 processes of Co, Cu, Ni and W really gave oxides, but it gave the metal in 7. It was off by a mean 122 K (23% of the absolute temperature; +89 K with its sign) in 11 lowest reported temperatures of growth, most of all on the nitrides, against 79 K for guessing their median. In 11 temperatures of decomposition, many only bounds and none on Cu or Ni, it was off by 264 K (51%; +264 K), or 135 K (26%; +84 K) with graphite, against 66 K. Those figures count as 650 °C the 2 that didn't grow below that, and the 7 that didn't decompose (1 with graphite).", "Against the tabulated enthalpies of 26 whole reactions of 12 precursors (halides, carbonyls and RuO₄), for each molecule of precursor, the mean absolute error was 1.57 eV (47% of the mean size) in rev-vdW-DF2, 1.59 (47%) in r²SCAN+rVV10, 1.94 (57%) in optB88-vdW and 1.76 (52%) in RPBE. Every one was too far uphill in every method, so the methods' spread doesn't show this error. VASP repeated three of them in all but RPBE, and was a further 0.05 to 0.36 eV uphill (2% to 13% of the error). In rev-vdW-DF2, 93 differences between them of over 0.3 eV (5.1 on average) were 15% off, and 95% had the right sign. So rev-vdW-DF2 missed our pass mark (0.5 eV and 15%). For 3 that burn two precursors' ligands, the mean absolute error was 5.53 eV (8.9% of the mean size) in rev-vdW-DF2, 4.46 (7.1%) in r²SCAN+rVV10, 5.67 (9.1%) in optB88-vdW and 4.88 (7.8%) in RPBE. So rev-vdW-DF2 missed our pass mark (the same).", "Against 15 barriers of small molecules on Ru, Rh, Ir and NiAl, derived from measurements (three are those of functionals that match molecular beams, one of them RPBE), the mean absolute error was 0.41 eV (46% of the mean size) in rev-vdW-DF2, 0.50 (55%) in r²SCAN+rVV10, 0.35 (39%) in optB88-vdW and 0.16 (18%) in RPBE. On average rev-vdW-DF2 put the 7 from the gas 0.56 eV (77%) too low, the 5 splittings on the surface 0.29 eV (31%) too low and the 3 recombinations 0.28 eV (22%) too high. In rev-vdW-DF2, 29 differences between them of over 0.2 eV (0.87 on average) were 58% off, and 86% had the right sign. So rev-vdW-DF2 missed our pass mark (0.2 eV and 25%, with differences under 50% off and 85% right in sign). RPBE met it. Trends between faces are barely tested. No measured case had a halogen, a precursor or a large ligand, or was on Mo or a silicide.", "Against 9 binding energies of H, O and small molecules on Ru, Rh and Ir, derived from measurements, the mean absolute error was 0.33 eV (29% of the mean size) in rev-vdW-DF2, 0.49 (43%) in r²SCAN+rVV10, 0.33 (29%) in optB88-vdW and 0.29 (25%) in RPBE. In rev-vdW-DF2, all of them were too strong. RPBE's error is mostly that of NH₃ and two alkanes, which it binds too weakly or not at all. In rev-vdW-DF2, 7 differences between them of over 0.2 eV (0.61 on average) were 25% off, and 100% had the right sign. So rev-vdW-DF2 missed our pass mark (0.2 eV and 25%, with differences under 50% off and 85% right in sign). Trends between faces are barely tested. No measured case had a halogen, a precursor or a large ligand, or was on Mo or a compound."], "this_network": {"fragments": 90, "steps": {"with a saddle": 142, "with no saddle on their lowest proposed path": 6}, "layers": 21}, "how_steps_are_given": "Each functional's list is the reaction energy and the barrier (electronic, in eV), and log10 of the rate constant per second at 200, 300 and 400 °C. All are for the bare face, and count from reactants that lie apart, so crowding changes them. A rate is the constant times each reactant's coverage, and a landing's is for one site at its dose's pressure. The bonds and the prefactor are rev-vdW-DF2's, and the prefactor goes with the electronic barrier at 300 °C. The lists of fastest steps rank only scissions, chosen transfers and desorption, and not additions or most other reverse steps, which may be faster.", "cycle": {"simulation": "rev-vdW-DF2's at 400 °C", "outcome": "no growth of Ti5Si3, with solid SiC favoured", "route": "A closed route for one unit of film, which doesn't run at any useful rate. It's pieced together from the commonest steps in any of that simulation's cycles, with a preference for taking up a co-reactant and for ordinary by-products.", "net": {"reaction": "5 Ti(CH3CH(CH3)O)4(g) + 3 SiH3N(CH3)2(g) → Ti5Si3(s) + 20 CH3C(CH3)O(g) + 3 CH3NCH2(g) + 16 H2(g)", "electronic energy, and free energy at 200, 300 and 400 °C with each gas at 1 bar, in eV": {"rev-vdW-DF2": [33.78, 7.39, 2.77, -1.86], "r²SCAN+rVV10": [36.97, 10.58, 5.96, 1.33], "optB88-vdW": [35.36, 8.97, 4.35, -0.28], "RPBE": [27.31, 0.92, -3.7, -8.33]}, "agreement": "The functionals disagree on the sign at 300 °C, where they differ by up to 9.66 eV, or 230% of its mean size.", "by_other_methods": {"about": "Enthalpy at 298 K, partly from measurement. The gases and the solid's free atoms are in each method, in Gaussians, with rev-vdW-DF2's vibrations. The atoms condense by their elements' measured enthalpies of sublimation (CRC Handbook, 2000), and a compound forms from its elements in rev-vdW-DF2. It has no spin–orbit coupling, whose lowering of a heavy atom would put deposition further downhill. No rate or simulation uses it. Against the tabulated enthalpies of 12 reductions of gaseous halides and oxides by H₂, the mean absolute error was 0.46 eV (20% of the mean size) in ωB97M-V, 0.55 (23%) in ωB97M(2) and 0.35 (15%) in CCSD(T). So ωB97M-V missed our pass mark (0.5 eV and 15%). On the 26 reactions by which the slabs' methods were checked, the mean absolute error was 0.72 eV (21% of the mean size) in ωB97M-V, 0.85 (25%) in ωB97M(2) and 0.32 (9.4%) in CCSD(T). On the 3 that burn ligands, the mean absolute error was 1.68 eV (2.7% of the mean size) in ωB97M-V, 1.68 (2.7%) in ωB97M(2) and 0.32 (2.1%) in CCSD(T) (on the 1 that gave a value). No scored case had Rh or Ir.", "enthalpy_at_25_°C_eV": {"ωB97M-V": 27.64, "ωB97M(2)": 29.68}}}, "doses": [{"dose": "Ti(CH3CH(CH3)O)4", "sum": "5 Ti(CH3CH(CH3)O)4(g) + 3 Si* → Ti5Si3(s) + 20 CH3C(CH3)O(g) + 20 H*", "steps": [{"step": "Ti(CH3CH(CH3)O)4(g) → Ti(CH3CH(CH3)O)4*", "times": "5", "rev-vdW-DF2": [-3.74, 0.0, 3.7, 3.6, 3.6], "r²SCAN+rVV10": [-4.08, 0.0, 3.7, 3.6, 3.6], "optB88-vdW": [-3.95, 0.0, 3.7, 3.6, 3.6], "RPBE": [0.0, 3.3, 1.8, 0.7]}, {"step": "Ti(CH3CH(CH3)O)4* → Ti(CH3CH(CH3)O)3(CH3C(CH3)O)* + H*", "times": "5", "rev-vdW-DF2": [-0.53, 0.57, 8.6, 9.4, 9.9], "r²SCAN+rVV10": [-0.54, 0.69, 7.4, 8.3, 9.0], "optB88-vdW": [-0.51, 0.63, 8.0, 8.9, 9.5], "RPBE": [0.04, 1.09, 3.1, 4.8, 6.0], "bonds_at_the_saddle": "C–H 1.55 Å", "log10_prefactor": 14.4}, {"step": "Ti(CH3CH(CH3)O)3(CH3C(CH3)O)* → Ti(CH3CH(CH3)O)3* + CH3C(CH3)O*", "times": "5", "rev-vdW-DF2": [-1.63, 0.25, 11.4, 11.8, 12.1], "r²SCAN+rVV10": [-1.64, 0.32, 10.7, 11.2, 11.6], "optB88-vdW": [-1.49, 0.3, 10.9, 11.4, 11.8], "RPBE": [-1.7, 0.09, 13.0, 13.1, 13.1], "bonds_at_the_saddle": "Ti–O 2.27 Å", "log10_prefactor": 14.1}, {"step": "Ti(CH3CH(CH3)O)3* → Ti(CH3CH(CH3)O)2* + CH3CH(CH3)O*", "times": "5", "rev-vdW-DF2": [-0.69, 0.58, 7.4, 8.4, 9.1], "r²SCAN+rVV10": [-0.7, 0.66, 6.6, 7.7, 8.5], "optB88-vdW": [-0.58, 0.62, 6.9, 8.0, 8.8], "RPBE": [-0.55, 0.53, 7.9, 8.9, 9.5], "bonds_at_the_saddle": "Ti–O 3.73 Å", "log10_prefactor": 13.5}, {"step": "Ti(CH3CH(CH3)O)2* → Ti(CH3CH(CH3)O)(CH3C(CH3)O)* + H*", "times": "5", "rev-vdW-DF2": [-1.14, 0.33, 10.8, 11.1, 11.4], "r²SCAN+rVV10": [-1.26, 0.35, 10.5, 10.9, 11.2], "optB88-vdW": [-1.04, 0.39, 10.1, 10.5, 10.9], "RPBE": [-0.55, 0.63, 7.5, 8.4, 9.1], "bonds_at_the_saddle": "C–H 1.50 Å", "log10_prefactor": 14.0}, {"step": "Ti(CH3CH(CH3)O)(CH3C(CH3)O)* → Ti(CH3CH(CH3)O)* + CH3C(CH3)O*", "times": "5", "rev-vdW-DF2": [0.14, 0.5, 7.3, 8.2, 8.8], "r²SCAN+rVV10": [0.21, 0.54, 6.8, 7.8, 8.5], "optB88-vdW": [0.12, 0.52, 7.0, 8.0, 8.6], "RPBE": [-0.05, 0.52, 7.0, 8.0, 8.7], "bonds_at_the_saddle": "Ti–O 2.85 Å", "log10_prefactor": 12.6}, {"step": "Ti(CH3CH(CH3)O)* → Ti(CH3C(CH3)O)* + H*", "times": "10", "rev-vdW-DF2": [-1.04, 0.34, 10.6, 11.0, 11.3], "r²SCAN+rVV10": [-1.07, 0.41, 9.9, 10.4, 10.7], "optB88-vdW": [-0.94, 0.4, 10.0, 10.5, 10.8], "RPBE": [-0.48, 0.6, 7.8, 8.7, 9.3], "bonds_at_the_saddle": "C–H 1.50 Å", "log10_prefactor": 14.0}, {"step": "Ti(CH3C(CH3)O)* → Ti* + CH3C(CH3)O*", "times": "10", "rev-vdW-DF2": [0.06, 0.53, 6.7, 7.7, 8.4], "r²SCAN+rVV10": [0.1, 0.59, 6.0, 7.1, 7.9], "optB88-vdW": [0.02, 0.56, 6.3, 7.4, 8.1], "RPBE": [-0.08, 0.63, 5.6, 6.8, 7.6], "bonds_at_the_saddle": "Ti–O 3.75 Å", "log10_prefactor": 12.3}, {"step": "Ti* + CH3CH(CH3)O* → Ti(CH3CH(CH3)O)*", "times": "5", "rev-vdW-DF2": [0.49, 1.18, 0.1, 2.2, 3.7], "r²SCAN+rVV10": [0.48, 1.2, -0.2, 2.0, 3.5], "optB88-vdW": [0.47, 1.16, 0.2, 2.4, 3.9], "RPBE": [0.13, 0.94, 2.6, 4.3, 5.5], "bonds_at_the_saddle": "Ti–O 3.36 Å", "log10_prefactor": 12.6}, {"step": "CH3C(CH3)O* → CH3C(CH3)O(g)", "times": "20", "rev-vdW-DF2": [2.72, 2.72, -10.3, -5.3, -1.9], "r²SCAN+rVV10": [2.88, 2.88, -12.0, -6.7, -3.1], "optB88-vdW": [2.76, 2.76, -10.6, -5.6, -2.1], "RPBE": [1.5, 1.5, 2.8, 5.4, 7.3], "log10_prefactor": 18.6}, {"step": "Ti* → Ti(s)", "times": "5", "reaction_energy_eV": {"rev-vdW-DF2": 0.0, "r²SCAN+rVV10": -0.03, "optB88-vdW": -0.03, "RPBE": 0.03}}, {"step": "5/4 Ti(s) + Si* → 1/4 Ti5Si4(s)", "times": "4", "reaction_energy_eV": {"rev-vdW-DF2": -1.54, "r²SCAN+rVV10": -1.71, "optB88-vdW": -1.47, "RPBE": -1.63}}, {"step": "Ti5Si4(s) → Ti5Si3(s) + Si*", "reaction_energy_eV": {"rev-vdW-DF2": 0.73, "r²SCAN+rVV10": 0.78, "optB88-vdW": 0.71, "RPBE": 0.79}}]}, {"dose": "SiH3N(CH3)2", "sum": "3 SiH3N(CH3)2(g) + 20 H* → 3 CH3NCH2(g) + 16 H2(g) + 3 Si*", "steps": [{"step": "SiH3N(CH3)2(g) → SiH3N(CH3)2*", "times": "3", "rev-vdW-DF2": [-3.05, 0.0, 5.0, 4.9, 4.9], "r²SCAN+rVV10": [-3.24, 0.0, 5.0, 4.9, 4.9], "optB88-vdW": [-2.97, 0.0, 5.0, 4.9, 4.9], "RPBE": [-1.79, 0.0, 5.0, 4.9, 4.9]}, {"step": "SiH3N(CH3)2* → SiH2N(CH3)2* + H*", "times": "3", "rev-vdW-DF2": [-1.21, 0.34, 10.2, 10.7, 11.1], "r²SCAN+rVV10": [-1.26, 0.37, 9.8, 10.4, 10.8], "optB88-vdW": [-1.16, 0.38, 9.7, 10.4, 10.8], "RPBE": [-1.1, 0.4, 9.5, 10.2, 10.6], "bonds_at_the_saddle": "Si–H 2.00 Å", "log10_prefactor": 13.7}, {"step": "SiH2N(CH3)2* → SiHN(CH3)2* + H*", "times": "3", "rev-vdW-DF2": [-0.75, 0.41, 8.8, 9.5, 10.0], "r²SCAN+rVV10": [-0.76, 0.53, 7.5, 8.4, 9.1], "optB88-vdW": [-0.73, 0.42, 8.7, 9.4, 9.9], "RPBE": [-0.67, 0.56, 7.1, 8.2, 8.9], "bonds_at_the_saddle": "Si–H 2.01 Å", "log10_prefactor": 13.1}, {"step": "SiHN(CH3)2* → SiN(CH3)2* + H*", "times": "3", "rev-vdW-DF2": [-0.63, 0.68, 6.5, 7.8, 8.6], "r²SCAN+rVV10": [-0.64, 0.76, 5.7, 7.1, 8.0], "optB88-vdW": [-0.6, 0.74, 5.9, 7.3, 8.2], "RPBE": [-0.56, 0.77, 5.6, 7.0, 7.9], "bonds_at_the_saddle": "Si–H 1.94 Å", "log10_prefactor": 13.8}, {"step": "SiN(CH3)2* → N(CH3)2* + Si*", "times": "3", "rev-vdW-DF2": [-0.31, 3.7, 5.4, 6.6], "r²SCAN+rVV10": [-0.4, 1.06, 2.5, 4.4, 5.8], "optB88-vdW": [-0.24, 0.99, 3.2, 5.0, 6.3], "RPBE": [0.0, 0.82, 5.0, 6.5, 7.5], "bonds_at_the_saddle": "N–Si 2.52 Å", "log10_prefactor": 13.8}, {"step": "N(CH3)2* → CH3NCH2* + H*", "times": "3", "rev-vdW-DF2": [-1.29, 0.78, 5.8, 7.1, 7.9], "r²SCAN+rVV10": [-1.33, 0.81, 5.5, 6.8, 7.7], "optB88-vdW": [-1.24, 0.8, 5.6, 6.8, 7.7], "RPBE": [-1.05, 0.86, 4.9, 6.3, 7.3], "bonds_at_the_saddle": "C–H 1.84 Å", "log10_prefactor": 13.9}, {"step": "CH3NCH2* → CH3NCH2(g)", "times": "3", "rev-vdW-DF2": [2.88, 2.88, -12.1, -6.9, -3.2], "r²SCAN+rVV10": [3.06, 3.06, -14.1, -8.5, -4.6], "optB88-vdW": [2.79, 2.79, -11.2, -6.1, -2.6], "RPBE": [1.59, 1.59, 1.5, 4.4, 6.4], "log10_prefactor": 18.4}, {"step": "2 H* → H2*", "times": "16", "rev-vdW-DF2": [2.3, 2.41, -12.1, -7.6, -4.4], "r²SCAN+rVV10": [2.49, 2.59, -14.1, -9.2, -5.8], "optB88-vdW": [2.28, 2.4, -12.1, -7.5, -4.4], "RPBE": [2.16, 2.29, -10.9, -6.5, -3.5], "bonds_at_the_saddle": "H–H 0.84 Å", "log10_prefactor": 13.6}, {"step": "H2* → H2(g)", "times": "16", "rev-vdW-DF2": [0.38, 0.38, 10.9, 11.4, 11.8], "r²SCAN+rVV10": [0.42, 0.42, 10.5, 11.1, 11.5], "optB88-vdW": [0.36, 0.36, 11.2, 11.7, 12.0], "RPBE": [0.17, 0.17, 13.0, 13.1, 13.1], "log10_prefactor": 14.8}]}]}, "competing_reactions": {"fastest_steps_of_each_reactant_and_ligand": {"Ti(CH3CH(CH3)O)4*": [{"step": "Ti(CH3CH(CH3)O)4* → Ti(CH3CH(CH3)O)3* + CH3CH(CH3)O*", "rev-vdW-DF2": [-1.67, 0.38, 9.2, 9.9, 10.3], "r²SCAN+rVV10": [-1.68, 0.45, 8.5, 9.3, 9.8], "optB88-vdW": [-1.54, 0.37, 9.3, 9.9, 10.4], "RPBE": [-1.23, 0.66, 6.2, 7.4, 8.2], "bonds_at_the_saddle": "Ti–O 2.50 Å", "log10_prefactor": 13.2}, {"step": "Ti(CH3CH(CH3)O)4* → Ti(CH3CH(CH3)O)3(CH3C(CH3)O)* + H*", "values": "as above"}, {"step": "Ti(CH3CH(CH3)O)4* → Ti(CH3CH(CH2)O)(CH3CH(CH3)O)3* + H*", "rev-vdW-DF2": [-1.28, 0.82, 5.7, 6.9, 7.7], "r²SCAN+rVV10": [-1.31, 0.89, 4.8, 6.2, 7.1], "optB88-vdW": [-1.2, 0.88, 4.9, 6.2, 7.2], "RPBE": [-0.53, 1.31, 0.4, 2.5, 4.0], "bonds_at_the_saddle": "C–H 1.41 Å", "log10_prefactor": 14.0}, {"step": "Ti(CH3CH(CH3)O)4* → Ti(CH3CH(CH3)O)4(g)", "rev-vdW-DF2": [3.74, 3.74, -16.3, -9.5, -4.8], "r²SCAN+rVV10": [4.08, 4.08, -20.0, -12.6, -7.4], "optB88-vdW": [3.95, 3.95, -18.6, -11.4, -6.4], "RPBE": [13.0, 13.1, 13.1], "log10_prefactor": 23.3}], "SiH3N(CH3)2*": [{"step": "SiH3N(CH3)2* → SiH2N(CH3)2* + H*", "values": "as above"}, {"step": "SiH3N(CH3)2* → N(CH3)2* + SiH3*", "rev-vdW-DF2": [-0.5, 0.6, 7.1, 8.2, 8.9], "r²SCAN+rVV10": [-0.51, 0.73, 5.7, 7.0, 8.0], "optB88-vdW": [-0.42, 0.6, 7.2, 8.2, 9.0], "RPBE": [-0.2, 0.66, 6.5, 7.7, 8.5], "bonds_at_the_saddle": "N–Si 3.19 Å", "log10_prefactor": 13.5}, {"step": "SiH3N(CH3)2* → SiH3N(CH3)2(g)", "rev-vdW-DF2": [3.05, 3.05, -12.8, -7.3, -3.4], "r²SCAN+rVV10": [3.24, 3.24, -14.9, -9.0, -4.8], "optB88-vdW": [2.97, 2.97, -12.0, -6.6, -2.8], "RPBE": [1.79, 1.79, 0.5, 3.8, 6.0], "log10_prefactor": 19.5}], "CH3CH(CH3)O*": [{"step": "CH3CH(CH3)O* → CH3CHCH3* + O*", "rev-vdW-DF2": [-2.36, 0.7, 7.4, 8.6, 9.4], "r²SCAN+rVV10": [-2.42, 0.84, 6.0, 7.4, 8.4], "optB88-vdW": [-2.32, 0.67, 7.8, 8.9, 9.7], "RPBE": [-1.71, 0.61, 8.3, 9.4, 10.1], "bonds_at_the_saddle": "C–O 2.06 Å", "log10_prefactor": 14.7}, {"step": "CH3CH(CH3)O* → CH3CH(CH2)O* + H*", "note": "In DFT further bonds parted beyond its top.", "rev-vdW-DF2": [-0.63, 1.0, 3.1, 4.7, 5.8], "r²SCAN+rVV10": [-0.67, 1.06, 2.5, 4.2, 5.4], "optB88-vdW": [-0.56, 1.05, 2.6, 4.3, 5.5], "RPBE": [-0.36, 1.14, 1.7, 3.5, 4.8], "bonds_at_the_saddle": "C–H 1.68 Å", "log10_prefactor": 13.5}, {"step": "CH3CH(CH3)O* → CH3C(CH3)O* + H*", "rev-vdW-DF2": [-0.48, 1.05, 2.9, 4.5, 5.7], "r²SCAN+rVV10": [-0.49, 1.13, 1.9, 3.8, 5.1], "optB88-vdW": [-0.45, 1.12, 2.1, 3.9, 5.2], "RPBE": [-0.42, 1.12, 2.1, 3.9, 5.2], "bonds_at_the_saddle": "C–H 1.74 Å", "log10_prefactor": 13.7}]}, "the_precursor_alone": {"about": "One dose and purge of the precursor on the clean face at 400 °C, in rev-vdW-DF2's simulation.", "gases_given_off_less_taken_up_per_nm2": {"CH3CHCH2(g)": 4.2, "H2(g)": 4.0, "CH3C(CH3)O(g)": 3.3, "Ti(CH3CH(CH3)O)4(g)": -2.0, "CH3CH2CH3(g)": 0.059}, "left_on_each_nm2": {"O*": 4.7, "H*": 2.1, "Ti*": 1.9, "CHCC*": 0.47}, "one_of_its_routes": "Ti(CH3CH(CH3)O)4(g) → Ti* + 2 CH3C(CH3)O(g) + 2 CH3CHCH2(g) + 2 H2(g) + 2 O*", "steps": [{"step": "Ti(CH3CH(CH3)O)4(g) → Ti(CH3CH(CH3)O)4*", "values": "as above"}, {"step": "Ti(CH3CH(CH3)O)4* → Ti(CH3CH(CH3)O)3* + CH3CH(CH3)O*", "values": "as above"}, {"step": "Ti(CH3CH(CH3)O)3* → Ti(CH3CH(CH3)O)2* + CH3CH(CH3)O*", "values": "as above"}, {"step": "Ti(CH3CH(CH3)O)2* → Ti(CH3CH(CH3)O)(CH3C(CH3)O)* + H*", "values": "as above"}, {"step": "Ti(CH3CH(CH3)O)(CH3C(CH3)O)* → Ti(CH3CH(CH3)O)* + CH3C(CH3)O*", "values": "as above"}, {"step": "Ti(CH3CH(CH3)O)* → Ti(CH3C(CH3)O)* + H*", "values": "as above"}, {"step": "Ti(CH3C(CH3)O)* → Ti* + CH3C(CH3)O*", "values": "as above"}, {"step": "CH3CH(CH3)O* → CH3CHCH3* + O*", "times": "2", "values": "as above"}, {"step": "CH3C(CH3)O* → CH3C(CH3)O(g)", "times": "2", "values": "as above"}, {"step": "CH3CHCH3* → CH3CHCH2* + H*", "times": "2", "rev-vdW-DF2": [-0.8, 0.82, 5.5, 6.8, 7.7], "r²SCAN+rVV10": [-0.83, 0.87, 5.0, 6.4, 7.3], "optB88-vdW": [-0.83, 0.86, 5.1, 6.4, 7.4], "RPBE": [-0.82, 0.89, 4.7, 6.1, 7.1], "bonds_at_the_saddle": "C–H 1.73 Å", "log10_prefactor": 14.0}, {"step": "CH3CHCH2* → CH3CHCH2(g)", "times": "2", "rev-vdW-DF2": [1.87, 1.87, -2.1, 1.3, 3.7], "r²SCAN+rVV10": [2.01, 2.01, -3.6, 0.1, 2.6], "optB88-vdW": [1.81, 1.81, -1.5, 1.8, 4.1], "RPBE": [0.86, 0.86, 8.6, 10.1, 11.2], "log10_prefactor": 17.7}, {"step": "2 H* → H2*", "times": "2", "values": "as above"}, {"step": "H2* → H2(g)", "times": "2", "values": "as above"}]}, "by_thermodynamics": {"about": "Each reactant's most favourable overall reaction by itself or with the film, whatever its rate, among the calculated solids and this network's gases, by rev-vdW-DF2's free energy at 300 °C.", "Ti(CH3CH(CH3)O)4": {"reaction": "116/5 Ti5Si3(s) + Ti(CH3CH(CH3)O)4(g) → 87/5 Ti5Si4(s) + 14 TiH2(s) + 12 TiC(s) + 4 TiO(s)", "electronic energy, and free energy at 200, 300 and 400 °C with each gas at 1 bar, in eV": {"rev-vdW-DF2": [-30.49, -29.0, -28.2, -27.38], "r²SCAN+rVV10": [-31.52, -30.03, -29.23, -28.42], "optB88-vdW": [-32.21, -30.71, -29.92, -29.1], "RPBE": [-17.06, -15.57, -14.77, -13.95]}, "agreement": "The functionals agree on the sign at 300 °C, where they differ by up to 15.15 eV, or 59% of its mean size."}, "SiH3N(CH3)2": {"reaction": "7 Ti5Si3(s) + SiH3N(CH3)2(g) → 11/2 Ti5Si4(s) + 9/2 TiH2(s) + 2 TiC(s) + TiN(s)", "electronic energy, and free energy at 200, 300 and 400 °C with each gas at 1 bar, in eV": {"rev-vdW-DF2": [-9.8, -8.61, -8.28, -7.93], "r²SCAN+rVV10": [-10.08, -8.89, -8.56, -8.21], "optB88-vdW": [-10.1, -8.92, -8.58, -8.24], "RPBE": [-6.18, -4.99, -4.66, -4.31]}, "agreement": "The functionals agree on the sign at 300 °C, where they differ by up to 3.92 eV, or 52% of its mean size."}}, "decomposition_in_the_gas": {"method": "Single points in Gaussian bases in our DFT code, on PBE0-D3(BJ) structures, for the single steps that a search with the learned potential OrbMol-v2 found likeliest. Saddles have transition-state theory's rates, and bonds that break without one a ceiling, from rejoining at every collision. The rates are for 10 Pa of the vapour in 100 Pa of N2, and are forward ones alone, so less is lost where the products rejoin. Surfaces, chains and routes of several steps aren't counted, and can be far faster. Against 5 measured rates of silanes' and aluminium alkyls' eliminations at high pressure, the rates were off by a mean factor of 18.1 in ωB97M-V, 19.8 in PBE0-D3(BJ) and 86.0 in r²SCAN-D4. As free-energy barriers, in ωB97M-V, 8 differences between them of over 0.2 eV (0.68 on average) were 29% off, and 100% had the right sign. So ωB97M-V missed our pass mark (tenfold, with differences under 50% off and 85% right in sign). No transition metal's rate was checked, nor the slowing at low pressure. These rates aren't in the simulation.", "Ti(CH3CH(CH3)O)4": {"fastest_at_400_°C": "Ti(CH3CH(CH3)O)4 → TiH(CH3CH(CH3)O)3 + CH3C(CH3)O", "log10 of the calculated channels' forward rate per second at 200, 300 and 400 °C": {"ωB97M-V": [-7.2, -3.5, -0.9], "PBE0-D3(BJ)": [-8.4, -4.5, -1.8], "r²SCAN-D4": [-7.6, -3.8, -1.2], "ωB97M(2)": [-7.8, -4.0, -1.3]}}, "SiH3N(CH3)2": {"fastest_at_400_°C": "SiH3N(CH3)2 → SiHN(CH3)2 + H2", "log10 of the calculated channels' forward rate per second at 200, 300 and 400 °C": {"ωB97M-V": [-14.8, -9.8, -6.3], "PBE0-D3(BJ)": [-13.4, -8.7, -5.3], "r²SCAN-D4": [-12.9, -8.3, -4.9], "ωB97M(2)": [-15.8, -10.6, -7.0], "CCSD(T)": [-15.0, -10.0, -6.5]}}}}, "simulated_growth": {"about": "Simulated every 25 °C. Growth is the metal's atoms a nm² in the last cycle, and counts from 0.15. It's unlimited, as in chemical vapour deposition, if it's over 30 or if a dose of the precursor by itself still deposits over a quarter as much after 200 to 1,900 s of it, on the shared steps, which lack any traps or routes that this cycle's add. That deposit may then still be changing, by tenfold or more. What one reactant deposits otherwise is named at about that share, and etching is a net loss of the metal. Such rates assume an endless supply of gas. Self-limited growth needn't be saturated, since the cycle may clear the residues that stop a reactant by itself. A window is where growth is self-limited, the metal's share of the deposit is within 9 at.% of the film's, the precursor doesn't go on depositing with its residues, and no foreign solid is named. One is named only if it's favoured at the end of every dose (in unlimited growth, of the precursor's), among the elements and the incomplete set of compounds, nearly all binary, that were calculated. The face also has to hold over one atom a nm² of each of its foreign elements, even if only in whole ligands, so a solid may be favoured within a window too. Of several, the one that gains most for each of its atoms is named, though another may be more stable. All four functionals put every checked deposition from a halide, a carbonyl or RuO4 too far uphill, by about half of its enthalpy's mean size, so a lack of growth, or etching, may be false even where they agree.", "doubt": "The precursor's carbon has no sink in the model's main runs, so any that stays shuts the face, and limits the growth by assumption. A lack of deposition by the precursor alone, or a window's upper end, is therefore no sign that it's stable. In the other limit, if its carbon can also become graphite with no barrier, which may be too easy, the precursor alone still stops up to 650 °C in rev-vdW-DF2. Other residues, or fragments that don't reach bare C, can still shut the face, so that is no sign of stability either.", "rev-vdW-DF2": {"outcomes": {"50 to 150 °C": "no growth of Ti5Si3, with solid TiO favoured", "175 °C": "no growth of Ti5Si3, with solid Ti2O3 favoured", "200 °C": "no growth of Ti5Si3, with solid SiO2 favoured", "225 to 275 °C": "no growth of Ti5Si3, with solid Si3N4 favoured", "300 to 650 °C": "no growth of Ti5Si3, with solid SiC favoured"}, "°C": [100, 150, 200, 250, 300, 350, 400], "Ti in a cycle": [0, 0, 0, 0, 0, 0, 0], "Si in a cycle": [0, 0, 0, 0, 0, 0, 0], "Ti from the precursor alone, with no sink for its carbon": [0, 0, 0, 0, 0, 0, 0], "Ti from the precursor alone, if its residues can form solids, and its carbon graphite, with no barrier": [0, 0, 0.013, 0, 0.016, 0.025, 0.014], "still_changing_in_the_last_cycle": "200 °C", "C left in broken ligands by its first dose": [6.3, 4.7, 4.3, 1.5, 1.4, 1.4, 1.4], "at_400_°C_where_the_cycles_give_no_growth": {"left_on_each_nm2": {"Si*": 17, "O*": 4.7, "CH3NCH*": 2.5, "H*": 2.1}}}, "r²SCAN+rVV10": {"outcomes": {"50 to 200 °C": "no growth of Ti5Si3, with solid Ti2O3 favoured", "225 to 250 °C": "no growth of Ti5Si3, with solid SiO2 favoured", "275 to 325 °C": "no growth of Ti5Si3, with solid Si3N4 favoured", "350 to 650 °C": "no growth of Ti5Si3, with solid SiC favoured"}, "°C": [100, 150, 200, 250, 300, 350, 400], "Ti in a cycle": [0, 0, 0, 0, 0, 0, 0], "Si in a cycle": [0, 0, 0.0068, 0, 0, 0, 0], "Ti from the precursor alone, with no sink for its carbon": [0, 0, 0, 0, 0, 0, 0], "Ti from the precursor alone, if its residues can form solids, and its carbon graphite, with no barrier": [0, 0, 0, 0.027, 0.0097, 0.022, 0.029], "still_changing_in_the_last_cycle": "225 °C", "C left in broken ligands by its first dose": [5.6, 4.7, 4.7, 1.5, 1.4, 1.4], "at_400_°C_where_the_cycles_give_no_growth": {"left_on_each_nm2": {"Si*": 17, "O*": 5.2, "CH3NCH*": 3.1, "H*": 2.1}}}, "optB88-vdW": {"outcomes": {"50 to 150 °C": "no growth of Ti5Si3, with solid TiO favoured", "175 °C": "no growth of Ti5Si3, with solid Ti2O3 favoured", "200 to 225 °C": "no growth of Ti5Si3, with solid SiO2 favoured", "250 to 300 °C": "no growth of Ti5Si3, with solid Si3N4 favoured", "325 to 650 °C": "no growth of Ti5Si3, with solid SiC favoured"}, "°C": [100, 150, 200, 250, 300, 350, 400], "Ti in a cycle": [0, 0, 0, 0, 0, 0, 0], "Si in a cycle": [0, 0, 0.042, 0, 0, 0, 0], "Ti from the precursor alone, with no sink for its carbon": [0, 0, 0, 0, 0, 0, 0], "Ti from the precursor alone, if its residues can form solids, and its carbon graphite, with no barrier": [0, 0, 0.025, 0, 0.023, 0.015, 0.023], "still_changing_in_the_last_cycle": "200 °C", "C left in broken ligands by its first dose": [5.5, 4.5, 3.8, 1.3, 1.4, 1.4, 1.3], "at_400_°C_where_the_cycles_give_no_growth": {"left_on_each_nm2": {"Si*": 17, "O*": 5.4, "H*": 2.1, "C*": 1.8}}}, "RPBE": {"outcomes": {"50 to 75 °C": "no growth of Ti5Si3, with solid TiH2 favoured", "100 to 325 °C": "no growth of Ti5Si3", "350 to 650 °C": "no growth of Ti5Si3, with solid Si3N4 favoured"}, "°C": [100, 150, 200, 250, 300, 350, 400], "Ti in a cycle": [0, 0, 0, 0, 0, 0, 0], "Si in a cycle": [0, 0.0056, 0.057, 0, 0, 0, 0], "Ti from the precursor alone, with no sink for its carbon": [0, 0, 0, 0, 0, 0, 0], "Ti from the precursor alone, if its residues can form solids, and its carbon graphite, with no barrier": [0, 0, 0, 0, 0, 0, 0], "still_changing_in_the_last_cycle": "200 °C", "C left in broken ligands by its first dose": [0.27, 0, 0, 0, 0, 0, 0], "at_400_°C_where_the_cycles_give_no_growth": {"left_on_each_nm2": {"Si*": 8.7, "C*": 2.1, "H*": 2.1, "N*": 1.8}}}, "rev-vdW-DF2, if every adsorbate crowds every other": {"50 °C": "no growth of Ti5Si3, with solid TiH2 favoured", "75 to 200 °C": "no growth of Ti5Si3, with solid TiO favoured", "225 °C": "no growth of Ti5Si3, with solid Ti2O3 favoured", "250 to 650 °C": "no growth of Ti5Si3, with solid SiO2 favoured"}}, "one_simulated_cycle": {"about": "Cycle 100 of rev-vdW-DF2's simulation at 400 °C, on each nm². Only the largest amounts are given.", "doses": [{"dose": "Ti(CH3CH(CH3)O)4", "gases_given_off_less_taken_up": {}, "left_after_its_purge": {"Si*": 17, "O*": 4.7, "CH3NCH*": 2.5, "H*": 2.1, "C*": 0.76, "CHCC*": 0.47}, "change_in_solids": {}}, {"dose": "SiH3N(CH3)2", "gases_given_off_less_taken_up": {"H2(g)": 0.0063}, "left_after_its_purge": {"Si*": 17, "O*": 4.7, "CH3NCH*": 2.5, "H*": 2.1, "C*": 0.76, "CHCC*": 0.47}, "change_in_solids": {}}]}, "simulated_window_up_to_400_°C": {"rev-vdW-DF2": "none", "r²SCAN+rVV10": "none", "optB88-vdW": "none", "RPBE": "none", "agreement": "No functional has one.", "rev-vdW-DF2, if every adsorbate crowds every other": "none"}}